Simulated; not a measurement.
{"material": "amorphous SiO₂/largely crystalline HfO₂ with an oxide layer of 50% Ce and 50% Sn", "family": "dipole layers between amorphous silica and largely crystalline hafnia", "design": {"dopant": "Sn", "codopant": "Ce", "share": 50}, "added_cations_1e14_per_cm2": {"Ce": 3.63, "Sn": 3.63}, "method": "Learned potentials made this structure. NEP89 quenched the two films, and PET-MAD relaxed them, and then, with every mass set to 25 u, melted the middle of the stack at 5000 K, held it at 3200 K for 4.5 ps, cooled it to 1400 K in 9 ps and then to 100 K, and relaxed it. r²SCAN at 500 eV (PAW, Γ point, dipole correction) then relaxed it for up to 12 steps, towards 0.12 eV/Å. Atoms tagged 0 stayed where the potentials put them, and those tagged 2 moved as one body. The undoped stacks' and crystalline oxides' values were calculated beforehand in the DFT code, with the same PAW files. A threshold shift is the vacuum step of a blank, which is the same stack with a layer of HfO₂, less this stack's.", "check_against_measurements": "This method missed its check: for six elements, differences between mean shifts were 0.32 V off, where 0.25 was allowed and predicting no change gives 0.44. That supports a large change's direction, and not its size. The other quantities are unchecked. No measured shift was compared for Ce. No measured shift was compared for Sn.", "limits": "There is no silicon channel, gate metal or fixed charge, and the layer was put at the interface by hand. The potentials have no explicit long-range electrostatics. PET-MAD's energies favour large dipoles more than r²SCAN's do, so it probably exaggerates differences between layers. The slab's free faces can set its gap. The melt's height is fixed by an assumed volume for each oxide, which the added thickness mostly repeats.", "note": "This is one small glass. Its step scatters from glass to glass by 0.6 to 1.2 V, depending on the layer, so only the mean of many is a prediction. A state's shares are as the DFT code divides it among the atoms, and another division would give other shares.", "zero_of_the_shifts": "The blank only adds HfO₂ to HfO₂, which should shift nothing, yet its vacuum step lies 0.26 ± 0.05 V from that of the stack with no layer, for an unknown cause. So the zero of these shifts is unsure by about that much, and those from the blank were mostly more negative than the measured ones.", "threshold_shift_of_all_cells_V": {"mean": -0.331, "standard_error": 0.055, "cells": 119, "mean_from_the_stack_with_no_layer": -0.073}, "r2SCAN": {"vacuum_step_hafnia_less_silica_eV": -0.604, "slab_gap_eV": 0.401, "highest_filled_state_shares": {"Si": 0.0, "O": 0.93, "Hf": 0.02, "Ce": 0.04, "Sn": 0.01}, "lowest_empty_state_shares": {"Si": 0.0, "O": 0.03, "Hf": 0.0, "Ce": 0.96, "Sn": 0.0}, "threshold_shift_V": -0.017, "largest_force_left_eV_per_angstrom": 0.067, "dopants": {"Ce": {"effective_coordination_number": 4.52, "oxygen_bond_angstrom": 2.216, "share_of_its_oxygens_on_Si": 0.28, "share_of_its_oxygens_on_Hf": 0.67}, "Sn": {"effective_coordination_number": 5.49, "oxygen_bond_angstrom": 2.046, "share_of_its_oxygens_on_Si": 0.35, "share_of_its_oxygens_on_Hf": 0.7}}, "Si_O_Si_bridges": 41, "oxygens_on_one_Si": 14, "O_O_bonds": 0}, "structure_from_the_learned_potentials": {"cell_angstrom": [10.5, 10.5, 30.0], "elements": "Si O O Si Si O O O O Si O O O Si O Si O Si O O O O Si O Si Si Si Si O O Si O O O Si Si Si Si O O O O Si O O O Si O O O O O O O O Si O O O O O O O O O Si O Si O Si O Si O O O Hf O O Hf O Hf Hf Hf O O Hf Hf O Hf O O O Hf O Hf O O O O O Hf Hf O O Hf O Hf O O O O O O Hf Hf O O Hf O O O O O Hf O Hf O O O Hf O Hf O O O Hf Hf O O Hf O O O O O Ce Sn O Sn O Sn Ce O Ce O O O O O O O O O Sn O O O Ce", "tags": "011110101110101011011100011100110011010010000101001111111101111000100001212211212121211222211211112122212211112111122122121122222212211212112121111111111111111111111111", "positions_angstrom": [[6.169, 8.598, 8.682], [9.854, 9.594, 14.2], [9.879, 2.889, 10.278], [8.361, 9.62, 10.192], [2.856, 1.149, 13.451], [3.147, 6.063, 6.923], [2.428, 5.145, 11.259], [7.966, 6.501, 6.179], [5.203, 8.348, 9.968], [7.676, 6.179, 12.519], [2.672, 7.745, 11.171], [3.481, 0.656, 8.342], [4.376, 1.052, 18.58], [1.668, 5.991, 7.613], [7.188, 7.707, 12.884], [1.436, 3.488, 6.314], [2.485, 2.522, 14.287], [0.028, 0.446, 13.713], [7.749, 8.847, 8.873], [0.643, 3.247, 12.653], [5.058, 1.346, 10.361], [5.136, 3.254, 16.558], [9.06, 3.06, 6.659], [9.16, 4.525, 7.304], [2.323, 1.757, 8.53], [9.855, 2.64, 11.888], [3.874, 5.151, 12.036], [1.756, 6.474, 10.669], [2.502, 4.258, 5.301], [5.231, 5.897, 5.523], [9.338, 6.924, 10.152], [8.555, 3.411, 12.355], [0.892, 1.212, 9.052], [1.892, 6.64, 9.093], [4.329, 7.782, 11.188], [7.288, 3.513, 13.345], [6.396, 6.218, 6.667], [7.108, 10.203, 16.387], [6.425, 4.864, 7.604], [9.197, 1.808, 7.693], [8.878, 6.115, 13.68], [5.918, 7.503, 7.522], [6.14, 3.351, 7.027], [2.119, 2.193, 6.978], [5.834, 2.175, 8.097], [2.97, 2.808, 9.607], [3.899, 4.96, 5.95], [4.527, 8.656, 12.566], [10.445, 3.09, 5.719], [4.702, 3.563, 6.278], [6.985, 3.216, 18.815], [3.048, 1.445, 11.884], [0.172, 6.352, 10.889], [9.814, 1.064, 12.37], [4.819, 6.237, 11.253], [3.884, 2.392, 10.89], [4.44, 3.656, 11.71], [9.032, 0.494, 9.781], [7.493, 2.953, 6.144], [3.647, 5.732, 13.502], [8.127, 6.17, 10.946], [9.42, 8.485, 10.649], [7.268, 10.006, 11.326], [9.209, 6.753, 8.511], [0.376, 6.528, 6.692], [5.028, 0.92, 8.761], [5.835, 9.578, 17.207], [9.854, 1.72, 9.175], [5.696, 10.062, 8.261], [9.309, 6.097, 7.062], [1.32, 4.409, 7.674], [0.933, 3.073, 14.253], [7.317, 10.086, 22.882], [7.237, 8.497, 19.069], [2.063, 2.351, 24.647], [5.567, 3.722, 23.172], [2.513, 6.711, 17.081], [1.055, 10.486, 16.703], [3.819, 6.306, 24.275], [3.819, 3.755, 19.118], [2.066, 3.721, 23.174], [5.638, 10.03, 19.379], [9.066, 8.972, 23.174], [7.527, 0.478, 19.556], [5.569, 5.16, 24.698], [0.582, 2.158, 20.601], [0.446, 7.447, 20.461], [7.315, 7.56, 22.69], [0.319, 6.307, 24.275], [0.314, 7.559, 22.69], [9.066, 7.602, 24.648], [5.32, 6.267, 20.717], [3.598, 7.646, 14.201], [5.568, 10.41, 24.697], [9.347, 5.297, 15.74], [7.903, 4.999, 17.123], [8.565, 10.052, 17.057], [2.074, 3.466, 21.124], [2.064, 7.6, 24.65], [0.473, 3.297, 18.936], [2.066, 8.971, 23.176], [7.318, 6.307, 24.274], [3.811, 7.559, 22.691], [9.113, 2.757, 17.163], [0.317, 1.058, 24.272], [0.316, 10.085, 22.884], [3.743, 2.193, 20.48], [9.012, 3.105, 20.821], [5.568, 8.772, 21.059], [2.069, 8.635, 21.117], [0.313, 2.309, 22.688], [7.53, 5.587, 19.721], [0.034, 1.745, 14.777], [9.139, 4.514, 18.892], [7.162, 7.314, 20.625], [9.066, 10.41, 24.698], [3.81, 2.309, 22.689], [7.147, 2.171, 20.583], [0.318, 4.836, 22.885], [2.067, 10.409, 24.698], [2.213, 6.367, 19.881], [5.564, 2.352, 24.643], [9.076, 8.581, 20.965], [3.692, 7.539, 20.557], [2.069, 5.159, 24.699], [3.817, 1.058, 24.273], [9.064, 2.352, 24.644], [3.817, 4.835, 22.884], [5.564, 7.602, 24.646], [9.067, 3.723, 23.172], [5.13, 7.221, 15.334], [7.317, 1.058, 24.271], [3.816, 10.085, 22.884], [2.177, 1.024, 20.4], [0.043, 8.39, 18.715], [5.566, 8.973, 23.174], [5.613, 4.806, 19.309], [7.312, 2.311, 22.687], [5.614, 3.525, 21.047], [0.289, 1.702, 17.391], [9.068, 5.16, 24.698], [10.435, 5.38, 17.49], [7.318, 4.838, 22.882], [7.866, 3.76, 14.857], [10.028, 5.759, 20.18], [3.974, 1.558, 16.577], [4.472, 7.777, 17.106], [7.142, 9.563, 14.855], [7.155, 3.104, 16.695], [0.52, 4.33, 15.102], [8.997, 9.65, 19.019], [1.1, 8.423, 16.35], [9.386, 7.341, 15.894], [6.054, 0.044, 12.944], [1.62, 7.641, 14.502], [6.64, 1.232, 16.137], [10.229, 0.805, 19.166], [4.189, 0.601, 14.16], [4.111, 8.638, 18.92], [2.091, 2.619, 17.04], [5.422, 0.984, 20.834], [6.45, 2.146, 13.208], [4.93, 6.082, 18.032], [8.506, 8.143, 14.335], [1.605, 0.126, 13.499], [6.654, 4.949, 12.848], [3.3, 8.986, 15.946], [2.119, 4.887, 18.111]]}, "structure_after_r2SCAN": {"cell_angstrom": [10.5, 10.5, 30.0], "elements": "Si O O Si Si O O O O Si O O O Si O Si O Si O O O O Si O Si Si Si Si O O Si O O O Si Si Si Si O O O O Si O O O Si O O O O O O O O Si O O O O O O O O O Si O Si O Si O Si O O O Hf O O Hf O Hf Hf Hf O O Hf Hf O Hf O O O Hf O Hf O O O O O Hf Hf O O Hf O Hf O O O O O O Hf Hf O O Hf O O O O O Hf O Hf O O O Hf O Hf O O O Hf Hf O O Hf O O O O O Ce Sn O Sn O Sn Ce O Ce O O O O O O O O O Sn O O O Ce", "tags": "011110101110101011011100011100110011010010000101001111111101111000100001212211212121211222211211112122212211112111122122121122222212211212112121111111111111111111111111", "positions_angstrom": [[6.169, 8.598, 8.682], [9.786, 9.465, 14.07], [9.878, 2.874, 10.29], [8.364, 9.607, 10.197], [2.878, 0.993, 13.483], [3.147, 6.063, 6.923], [2.434, 5.101, 11.219], [7.966, 6.501, 6.179], [5.229, 8.315, 9.988], [7.697, 6.051, 12.507], [2.707, 7.696, 11.186], [3.481, 0.656, 8.342], [4.348, 0.804, 18.62], [1.668, 5.991, 7.613], [7.2, 7.575, 12.89], [1.436, 3.488, 6.314], [2.476, 2.34, 14.34], [0.06, 0.28, 13.639], [7.749, 8.847, 8.873], [0.702, 3.145, 12.65], [5.069, 1.322, 10.356], [5.134, 3.102, 16.611], [9.06, 3.06, 6.659], [9.16, 4.525, 7.304], [2.323, 1.757, 8.53], [9.921, 2.526, 11.884], [3.86, 5.086, 12.022], [1.768, 6.446, 10.668], [2.502, 4.258, 5.301], [5.231, 5.897, 5.523], [9.341, 6.893, 10.158], [8.598, 3.192, 12.44], [0.892, 1.212, 9.052], [1.892, 6.64, 9.093], [4.365, 7.715, 11.204], [7.296, 3.368, 13.36], [6.396, 6.218, 6.667], [7.056, 9.984, 16.444], [6.425, 4.864, 7.604], [9.197, 1.808, 7.693], [8.888, 5.971, 13.674], [5.918, 7.503, 7.522], [6.14, 3.351, 7.027], [2.119, 2.193, 6.978], [5.834, 2.175, 8.097], [2.957, 2.762, 9.656], [3.899, 4.96, 5.95], [4.561, 8.558, 12.607], [10.445, 3.09, 5.719], [4.702, 3.563, 6.278], [6.974, 2.953, 18.851], [3.111, 1.319, 11.927], [0.185, 6.346, 10.892], [9.962, 0.92, 12.251], [4.836, 6.165, 11.257], [3.882, 2.317, 10.925], [4.418, 3.584, 11.746], [9.025, 0.478, 9.759], [7.493, 2.953, 6.144], [3.62, 5.647, 13.488], [8.149, 6.088, 10.933], [9.398, 8.454, 10.662], [7.264, 9.972, 11.343], [9.209, 6.753, 8.511], [0.376, 6.528, 6.692], [5.028, 0.92, 8.761], [5.804, 9.332, 17.256], [9.854, 1.72, 9.175], [5.696, 10.062, 8.261], [9.309, 6.097, 7.062], [1.32, 4.409, 7.674], [0.923, 2.91, 14.255], [7.266, 9.778, 22.936], [7.199, 8.229, 19.121], [2.013, 2.042, 24.702], [5.517, 3.414, 23.227], [2.471, 6.496, 17.169], [0.965, 10.295, 16.701], [3.768, 5.998, 24.33], [3.781, 3.484, 19.14], [2.016, 3.412, 23.229], [5.594, 9.768, 19.434], [9.016, 8.664, 23.229], [7.483, 0.212, 19.616], [5.519, 4.852, 24.753], [0.531, 1.888, 20.658], [0.405, 7.204, 20.529], [7.265, 7.252, 22.745], [0.268, 5.999, 24.33], [0.264, 7.251, 22.745], [9.016, 7.294, 24.702], [5.267, 5.979, 20.76], [3.534, 7.532, 14.233], [5.518, 10.102, 24.752], [9.307, 5.109, 15.792], [7.872, 4.772, 17.184], [8.514, 9.817, 17.108], [2.026, 3.183, 21.162], [2.014, 7.292, 24.704], [0.401, 3.038, 18.988], [2.016, 8.663, 23.231], [7.268, 5.999, 24.329], [3.761, 7.251, 22.746], [9.08, 2.505, 17.128], [0.267, 0.75, 24.327], [0.266, 9.777, 22.939], [3.693, 1.927, 20.528], [8.964, 2.845, 20.886], [5.517, 8.492, 21.104], [2.031, 8.361, 21.168], [0.263, 2.001, 22.743], [7.493, 5.321, 19.799], [0.008, 1.573, 14.692], [9.088, 4.268, 18.952], [7.102, 7.044, 20.683], [9.016, 10.102, 24.753], [3.76, 2.001, 22.743], [7.102, 1.908, 20.636], [0.268, 4.528, 22.94], [2.017, 10.101, 24.753], [2.184, 6.11, 19.935], [5.514, 2.044, 24.698], [9.031, 8.301, 21.015], [3.664, 7.274, 20.616], [2.019, 4.851, 24.754], [3.767, 0.75, 24.328], [9.014, 2.044, 24.698], [3.767, 4.527, 22.939], [5.514, 7.293, 24.701], [9.017, 3.415, 23.227], [5.062, 7.038, 15.364], [7.267, 0.75, 24.326], [3.766, 9.777, 22.939], [2.127, 0.765, 20.39], [0.002, 8.145, 18.77], [5.516, 8.665, 23.228], [5.573, 4.539, 19.342], [7.262, 2.003, 22.742], [5.568, 3.248, 21.083], [0.23, 1.465, 17.453], [9.018, 4.852, 24.753], [10.389, 5.143, 17.514], [7.268, 4.53, 22.937], [7.809, 3.612, 14.89], [10.037, 5.503, 20.179], [3.928, 1.43, 16.673], [4.413, 7.533, 17.154], [7.125, 9.372, 14.896], [7.135, 2.891, 16.724], [0.472, 4.15, 15.11], [8.943, 9.384, 19.064], [1.068, 8.197, 16.452], [9.337, 7.161, 15.926], [6.077, -0.11, 13.032], [1.572, 7.471, 14.547], [6.586, 1.018, 16.197], [10.159, 0.547, 19.217], [4.204, 0.42, 14.196], [4.065, 8.391, 18.971], [2.026, 2.418, 17.089], [5.371, 0.709, 20.879], [6.425, 2.006, 13.224], [4.894, 5.85, 18.092], [8.524, 7.976, 14.344], [1.649, -0.061, 13.504], [6.697, 4.793, 12.804], [3.251, 8.78, 16.009], [2.046, 4.654, 18.209]]}, "run_times": ["melt and quench of 2 cells with the learned potential PET-MAD, 64 runs (168 atoms): 2,200 to 5,643 s each on 4 vCPUs (AMD EPYC, Intel Xeon).", "r²SCAN relaxation, 127 runs (168 atoms): 482 to 7,716 s each on 16 vCPUs (AMD EPYC, Intel Xeon).", "HSE06 single point, 4 runs (168 atoms): 494 to 1,278 s each on 16 vCPUs (AMD EPYC, Intel Xeon)."]}